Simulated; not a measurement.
{"formula": "KTlS", "space_group": "P2_1/m", "property": "effective masses", "method": {"name": "r²SCAN+rVV10 without spin–orbit coupling or phonons, as the bare bands' conductivity masses, averaged over each edge's carriers at 300 K", "program": "The DFT code and BoltzTraP2 26.3.1", "known_error": "In our tests against HSE06 with spin–orbit coupling, r²SCAN's mean masses were 8% off for the electrons of 12 semiconductors and 13% off for the holes of nine, which were mostly too light."}, "notes": ["A carrier's mass is the harmonic mean over directions.", "The distance to the next band is the least at one k-point, among the states within 0.1 eV of the edge.", "Spin–orbit coupling on its heavy atoms can change the masses markedly.", "Coordinates of k are in the reciprocal axes of the conventional cell.", "The remaining notes are on the crystal's structure and ground state.", "The gap in r²SCAN+rVV10 is typically 20 to 30% too narrow, by our tests.", "With spin–orbit coupling a gap in r²SCAN+rVV10 is usually too narrow, so it needn't be nearer the real one than the gap without."], "structure": {"cell": {"a": 6.059, "b": 4.469, "c": 7.441, "beta": 114.06}, "sites": [["K", "2e", 0.2156, 0.25, 0.4118], ["Tl", "2e", 0.2165, 0.25, 0.9252], ["S", "2e", 0.6406, 0.25, 0.2654]], "relaxed_in": "r²SCAN+rVV10", "starting_structure": "a calculated one from the Alexandria database"}, "values": {"electron_mass_mₑ": 0.45, "electron_masses_by_direction_mₑ": {"along b": 0.34, "at 13° from the normal to the bc plane": 0.48, "at 13° from c": 0.65}, "electron_density_of_states_mass_mₑ": 1.0, "effective_density_of_conduction_states_at_300_K_per_cm3": 2.5e+19, "conduction_bottom_at": "near k = (0.17, 0, 0.2)", "distance_to_the_next_conduction_band_eV": 0.89, "hole_mass_mₑ": 1.0, "hole_masses_by_direction_mₑ": {"along b": 0.61, "at 2° from a": 1.0, "at 2° from the normal to the ab plane": 3.4}, "hole_density_of_states_mass_mₑ": 1.8, "effective_density_of_valence_states_at_300_K_per_cm3": 6.3e+19, "valence_top_at": "near k = (0.03, 0.2, 0.47)", "distance_to_the_next_valence_band_eV": 1.05}, "ground_state": {"method": "r²SCAN+rVV10", "program": "dft", "energy_above_hull_meV_per_atom": 0, "magnetic_order": "none"}, "run_times": {"this_property": ["r²SCAN+rVV10 single point with band energies, 2 runs (6 atoms, 48 k-points): 6 s (bands at 2 k-points) and 10 s (bands at 84 k-points) on 4 vCPUs (Intel Xeon).", "r²SCAN+rVV10 single point with band energies, 4 runs (6 atoms, 48 k-points): from 4 s (bands at 282 k-points) to 8 s (bands at 320 k-points) on 16 vCPUs (AMD EPYC), summing to 23 s.", "BoltzTraP2, band interpolation and Boltzmann transport (6 atoms, 3 bands, 582 irreducible k-points): 6 s on 4 vCPUs (Intel Xeon).", "Together these used 7.6 vCPU-minutes."]}}